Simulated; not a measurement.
{"formula": "Zr3Pd2PtIn3", "space_group": "P-62m", "property": "surface energy and work function", "of": {"face": "(1 0 -1 0)", "terminations": ["In, with Pd at 0.40 Å beneath it as cut", "ZrPtIn, with In at 1.75 Å beneath it as cut"]}, "method": {"name": "r²SCAN on a slab", "program": "dft", "known_error": "In our r²SCAN tests, work functions were 0.2 eV too low on average and up to 0.7 (37 faces of 16 crystals), and five elements' mean surface energies within 21% of measurement; compounds' are untested."}, "notes": ["The surface stress is rough: in our test on one face of a metal, it went from 0.8 to 1.9 N/m with the mesh and the thickness.", "The slab's two sides differ, so its energy and stress are their means, and any pair of numbers is in the order of the terminations.", "The slab is bare and stoichiometric. A learned potential (PET-OMat) chose its cut and starting positions, from which r²SCAN relaxed it, with its middle held. A reconstruction may have been missed, and no other thickness was tried.", "The values leave out spin–orbit coupling."], "values": {"mean_surface_energy_J_per_m2": 1.72, "work_function_eV": [4.5, 4.21], "mean_tensile_surface_stress_averaged_over_directions_N_per_m": 2.1, "outer_atoms_move_out_from_slab_middle_A": [{"In": 0.18}, {"Zr": -0.26, "Pt": -0.19, "In": 0.43}]}, "structure": {"cell": {"a": 7.465, "c": 3.648}, "sites": [["Zr", "3f", 0.3937, 0, 0], ["Pd", "2d", "1/3", "2/3", 0.5], ["Pt", "1a", 0, 0, 0], ["In", "3g", 0.7288, 0, 0.5]], "relaxed_in": "r²SCAN", "starting_structure": "a calculated one from the Open Quantum Materials Database", "slab": {"atoms": 18, "thickness_A": 12.9, "surface_cell": {"a": 3.65, "b": 7.46, "gamma": 90.0}}}, "ground_state": {"method": "r²SCAN", "program": "dft", "energy_above_hull_meV_per_atom": 40, "magnetic_order": "none"}, "notes_on_the_results": {"notes": ["The cut breaks 14.7 Zr–In (3.18 Å), 7.3 Pt–In (2.72 Å), 7.3 Zr–Pd (2.93 Å), 3.7 Pd–In (2.75 Å) and 3.7 Zr–Pt (2.94 Å) bonds per nm², for the two new faces together.", "Another cut of this face gives 1.72 J/m²."]}, "run_times": {"this_property": ["The learned potential PET-OMat, first guess at the structure, which DFT may not use (9 atoms): 13 s on 4 vCPUs (AMD EPYC).", "The learned potential PET-OMat, screening and relaxations of candidate slabs, 3 runs (at most 112 atoms): from 49 s (1 face) to 4.0 min (10 faces) on 16 vCPUs (AMD EPYC), summing to 5.8 min.", "r²SCAN relaxation in a fixed cell, 6 runs (cell with vacuum): from 21 s (18 atoms, 50 k-points, 6 steps) to 6.9 min (72 atoms, 15 k-points, 6 steps) on 16 vCPUs, summing to 12 min.", "r²SCAN single point, 9 runs: from 20 s (18 atoms, 120 k-points, cell with vacuum) to 6.5 min (72 atoms, 28 k-points, cell with vacuum) on 16 vCPUs, summing to 21 min.", "r²SCAN single point, 3 runs (9 atoms): from 3.9 min (1,225 k-points) to 4.0 min (1,320 k-points) on 4 vCPUs (Intel Xeon), summing to 12 min.", "Together these used 11 vCPU-hours.", "These runs were for 6 cuts of its faces together."]}}